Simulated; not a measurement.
{"formula": "CaCo2O4", "space_group": "Pnma", "property": "point defect", "of": {"defect": "C on O's site", "site": ["O", "4c", 0.3026, 0.25, 0.8453]}, "method": {"name": "HSE06 supercell at one k-point, with the atoms held where r²SCAN left them after a search in PBEsol, and corrected for its size", "program": "VASP 6.6.1, with our DFT code for the band gap and the permittivities, and pydefect 0.10.1 for the correction"}, "notes": ["Only the nearest neighbours are listed, so longer bonds may be left out. The host's Co may turn high-spin beside a defect, which wasn't sought, so lower states may have been missed.", "HSE06 may make the gap of a non-magnetic compound of Co far too wide, as it does pyrite's by over 1 eV, so levels may lie nearer one edge or both than is given.", "The remaining notes are on the crystal's structure and ground state.", "A real form can lie above another if it is made at high pressure or temperature. DFT can also misrank two forms, as r²SCAN puts rutile above anatase, and hcp Co above bcc.", "The gap in r²SCAN is typically 20 to 30% too narrow, by our tests."], "caution": "Some of these results are doubtful; see the notes after them.", "structure": {"cell": {"a": 8.763, "b": 2.899, "c": 10.244}, "sites": [["Ca", "4c", 0.2385, 0.25, 0.1638], ["Co", "4c", 0.056, 0.25, 0.3883], ["Co", "4c", 0.0844, 0.25, 0.9024], ["O", "4c", 0.0804, 0.25, 0.5719], ["O", "4c", 0.3026, 0.25, 0.8453], ["O", "4c", 0.3862, 0.25, 0.5235], ["O", "4c", 0.4681, 0.25, 0.288]], "relaxed_in": "r²SCAN", "starting_structure": "a calculated one from the Materials Project"}, "values": {"host_band_gap_eV": 3.56, "stable_charges": [0, -1], "further_charges_may_be_stable": true, "transition_levels": [{"charges": "0/-1", "above_valence_band_eV": 2.33, "below_conduction_band_eV": 1.23}]}, "ground_state": {"method": "r²SCAN", "program": "our DFT code", "energy_above_hull_meV_per_atom": 34, "magnetic_order": "none"}, "notes_on_the_results": {"notes": ["Charges from 0 to −2 were calculated, in a supercell of 112 atoms whose images lie 10.5 Å apart. There, at one mean-value k-point, away from Γ, VASP relaxed ten defect structures with PBEsol, and then, with r²SCAN, the best at each charge that the defect held. A relaxation stops, often at its first step in the second functional, once it is predicted to gain under 4 meV more in the first or 8 meV in the second, and that gain is counted. One that runs out of steps may have up to 50 meV left. The size correction (after Kumagai and Oba) uses a static permittivity of 11.4 to 11.6 by axis. Of three sites it is on the one that is lowest at a charge of −2, by 0.33 and 0.34 eV in PBEsol. Its other charges were started only there, and on another site its levels may differ. Of the four sites that O has, only three were calculated.", "VASP then ran HSE06 on two of the defect's structures and on the perfect cell, with the atoms held. Those are the states that were stable in r²SCAN or might become so, and the hybrid hasn't tested any other charge. The valence-band top is the perfect cell's highest level, moved by r²SCAN's step from its k-point to the true top, and the gap of 3.6 eV is HSE06's by our DFT code.", "As the Fermi level rises through the gap, the defect's charge goes from 0 to −1. (0/−1) lies 2.33 eV above the valence-band top and 1.23 eV below the conduction-band bottom. No positive state was found to be stable in the gap.", "Counting from the valence-band top, the study from r²SCAN's energies, in the same gap, has (0/−1) at 2.63 eV.", "At a charge of −1, with one unpaired electron and 69% of the atoms' spin on one Co, it has 3 Co at 1.79 to 1.84 Å and 2 Ca at 2.64 Å, where O had 3 Co at 1.96 to 2.00 Å and 2 Ca at 2.38 Å, and lies 0.3 Å off the site. At a charge of 0, it has 3 Co at 1.82 to 1.87 Å and 2 Ca at 2.65 Å, where O had 3 Co at 1.96 to 2.00 Å and 2 Ca at 2.38 Å.", "At a charge of −1, HSE06 leaves a force of 0.8 eV/Å, net of any in the perfect cell, on an atom, so that state might gain up to some tenths of an eV by relaxing.", "No run was made at a positive charge, since the search stops where PBEsol shows no level of the defect's own for more holes, so such a state isn't ruled out.", "The remaining notes are on the crystal's structure and ground state.", "The crystal lies 34 meV per atom above another structure of this formula, one from the Materials Project in space group Pmmn."], "on_the_method": {"known_error": "Only two deep acceptors' levels were checked, which were 0.06 and 0.13 eV deeper than measured."}}, "run_times": {"this_property": ["Our DFT code, r²SCAN single point (28 atoms, 40 k-points): 13 s on 4 vCPUs (AMD EPYC).", "Our DFT code, HSE06 single point with band energies (28 atoms, 81 k-points, bands at 4 k-points): 5.1 min on 16 vCPUs (AMD EPYC).", "Our DFT code, r²SCAN single point with band energies (28 atoms, 108 k-points, bands at 4 k-points): 30 s on 4 vCPUs (AMD EPYC).", "Our DFT code, r²SCAN DFPT Γ-point phonons, permittivity and Born charges with their ground state (28 atoms, 108 k-points, further k-points of its own for the field's response): 1.9 min on 16 vCPUs (AMD EPYC).", "pydefect, finite-size charge corrections, 9 runs: 2 to 3 s each on 4 vCPUs (AMD EPYC), summing to 25 s.", "Its runs, timed or not, include those on the perfect crystal, and the semilocal search for the defect's structures."]}}